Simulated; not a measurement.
{"formula": "Rb2Na2TeSe", "space_group": "P4mm", "property": "refractive index and optical absorption", "method": {"name": "r²SCAN+rVV10 by independent particles, moved to HSE06's gap, without excitons, local fields, phonons or spin–orbit coupling", "program": "dft", "known_error": "In our tests on 54 crystals with direct gaps over 1.2 eV, it missed the refractive index measured below the gap by 3% on average, while Abbe numbers were about a quarter too high, and absorption near the edge was often only half the measured."}, "notes": ["If p, d or f levels of Te form a band edge, spin–orbit coupling mixes them, which can shrink the spread between polarisations.", "The onsets share the error of HSE06's gap. In our tests on 150 semiconductors to which it gave 1 to 4 eV, HSE06 missed the measured gap by 0.3 eV on average, and was up to about 1 eV too narrow in ionic ones.", "The remaining notes are on the crystal's structure and ground state.", "The gap in r²SCAN+rVV10 is typically 20 to 30% too narrow, by our tests.", "With spin–orbit coupling a gap in r²SCAN+rVV10 is usually too narrow, so it needn't be nearer the real one than the gap without."], "caution": "Some of these results are doubtful; see the notes after them.", "values": {"refractive_index_at_long_wavelengths": 1.99, "electronic_permittivity": 3.94, "refractive_index_at_589_nm": 2.1, "refractive_index_at_589_nm_by_polarisation": {"across c": 2.09, "along c": 2.12}, "birefringence_at_long_wavelengths": 0.027, "birefringence_at_589_nm": 0.032, "abbe_number": 10, "onset_of_direct_absorption_at_1_per_μm_eV": 2.86, "onset_above_band_gap_eV": 0.08, "onset_of_direct_absorption_at_10_per_μm_eV": 3.94, "direct_absorption_at_589_nm_per_μm": 0, "efficiency_of_an_ideal_solar_cell_0.5_μm_thick_by_direct_absorption_percent": 5.9}, "structure": {"cell": {"a": 4.987, "c": 8.071}, "sites": [["Rb", "1a", 0, 0, 0], ["Rb", "1b", 0.5, 0.5, 0.3035], ["Na", "2c", 0.5, 0, 0.6736], ["Te", "1a", 0, 0, 0.4481], ["Se", "1b", 0.5, 0.5, 0.8704]], "relaxed_in": "r²SCAN+rVV10", "starting_structure": "a calculated one from the Open Quantum Materials Database"}, "ground_state": {"method": "r²SCAN+rVV10", "program": "dft", "energy_above_hull_meV_per_atom": 11, "magnetic_order": "none"}, "notes_on_the_results": {"notes": ["Every transition is moved up by 0.33 eV, which makes the least direct gap 2.81 eV, as in HSE06. The band gap in HSE06 is 2.78 eV, and without phonons nothing is absorbed between the two.", "The transition across r²SCAN+rVV10's least direct gap, at Γ, is allowed: its Kane energy 2|p|²/m is 3.71 eV, as a mean over polarisations (5.6 across c and 0.00 along c). That is summed over the 2 transitions within about 0.03 eV of the lowest.", "Some polarisation reaches 1 per μm at 2.84 eV, and at 3.09 eV all of them do, a spread of 0.25 eV. By axis, it is first reached at 2.84 eV across c and 3.09 eV along c.", "Up to 10 eV, the mean ε₂, smoothed by 0.1 eV, has peaks of 8.2 at 5.0 eV and 6.5 at 5.9 eV.", "Sunlight (AM1.5G) offers 3.3 mA/cm² above the band gap of 2.78 eV, of which a film 500 nm thick on a mirror, with no reflection at its front, absorbs 2.6. With only the radiative loss of a perfect absorber with that gap, a film's efficiency would be 5.9%.", "Spin–orbit coupling, which is left out, narrows the least direct gap by 0.24 eV, and may move the onsets by as much. The Abbe number would be lower, with the edge so near to blue light."]}, "run_times": {"this_property": ["HSE06 single point with band energies (6 atoms, 75 k-points, bands at 3 k-points): 39 s on 16 vCPUs (Intel Xeon).", "r²SCAN+rVV10 single point with independent-particle optics (6 atoms, 96 k-points, 48-point k-mesh for the optics, 70 bands, k·p interpolation between the k-points): 54 s on 4 vCPUs (Intel Xeon).", "r²SCAN+rVV10 single point with independent-particle optics (6 atoms, 96 k-points, 1 k-point for the optics, 13 empty bands): 32 s on 4 vCPUs (Intel Xeon).", "Together these used 16 vCPU-minutes."]}}